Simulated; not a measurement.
{"formula": "K2PtH4", "space_group": "P4_2/mnm", "property": "orbital make-up of the electronic states", "method": {"name": "r²SCAN, with Löwdin's projections of the states", "program": "our DFT code", "known_error": "In our tests on 61 crystals, our DFT code and VASP agreed within 0.05 eV on a centre and 1 point on a share nine times in ten, but another choice of orbitals often changes a share by 10 to 60% of itself, and typically moves a centre by 0.1 eV, or by 0.3 for an early metal's d and 0.7 for a metal's p."}, "notes": ["Our DFT code projects the states on free atoms' orbitals, made orthogonal by Löwdin's method, and our own script averages over energy, so counts and shares are approximate.", "A shell's centre is the mean energy of the middle 80% of its filled states, over all its element's atoms, and its marks are the means around their 10% and 90% points. Its count includes its share of the bonds, so a formally empty shell has one too.", "Energies are from the valence-band top, and states are counted down to −12 eV, or −17 for K 3p. A shell may have gaps between its marks, so its centre is a mean and needn't be a level. Weight in a distant band can pull a mark far out, and the centre too.", "The shares of the highest filled and the lowest empty state are means over any states that are degenerate with them. Those within 0.3 eV can differ, since a flatter band nearby can outweigh that state.", "These states are calculated without spin–orbit coupling, which would split Pt 5d.", "The remaining notes are on the crystal's structure and ground state.", "The gap in r²SCAN is typically 20 to 30% too narrow, by our tests.", "With spin–orbit coupling a gap in r²SCAN is usually too narrow, so it needn't be nearer the real one than the gap without."], "caution": "Some of these results are doubtful; see the notes after them.", "structure": {"cell": {"a": 5.583, "c": 8.107}, "sites": [["K", "4d", 0, 0.5, 0.25], ["Pt", "2a", 0, 0, 0], ["H", "4e", 0, 0, 0.2032], ["H", "4f", 0.2088, 0.2088, 0]], "relaxed_in": "r²SCAN", "starting_structure": "a calculated one from the Materials Project"}, "values": {"filled_shells": {"K 3p": {"electrons_per_atom": 6.0, "centre_eV": -12.35, "lower_mark_eV": -12.5, "upper_mark_eV": -12.2}, "Pt 5d": {"electrons_per_atom": 9.1, "centre_eV": -0.83, "lower_mark_eV": -4.2, "upper_mark_eV": -0.1}, "H 1s": {"electrons_per_atom": 1.3, "centre_eV": -1.89, "lower_mark_eV": -4.8, "upper_mark_eV": -0.6}}, "shares_within_0.3_eV_of_the_valence_band_top_percent": {"Pt 5d": 76, "H 1s": 4, "the rest": 20}, "shares_within_0.3_eV_of_the_conduction_band_bottom_percent": {"H 1s": 11, "Pt 5d": 4, "the rest": 85}, "shares_of_the_highest_filled_state_percent": {"Pt 5d": 76, "H 1s": 3, "the rest": 21}, "shares_of_the_lowest_empty_state_percent": {"H 1s": 17, "Pt 5d": 6, "the rest": 77}}, "ground_state": {"method": "r²SCAN", "program": "our DFT code", "energy_above_hull_meV_per_atom": 0, "magnetic_order": "none"}, "notes_on_the_results": {"notes": ["The highest energy at which K 3p holds most of the states is −12.21 eV, and the next band begins 7.00 eV above that.", "The rest of the states lies in shells that aren't named, such as most elements' outer s, or in no orbital, as between the atoms. At the conduction-band bottom it is so large that the named shells are a poor description. Most metals' empty p shells aren't projected on, so their neighbours' counts and shares take in part of that weight."]}, "run_times": {"this_property": ["Our DFT code, r²SCAN single point with density of states (14 atoms, 75 k-points, 700-point k-mesh for the density of states): 12 s on 16 vCPUs (AMD EPYC)."]}}